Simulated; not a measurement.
{"formula": "Ca2Mg5Si8O22(OH)2", "space_group": "C2/m", "property": "relaxed structure and formation energy", "method": {"name": "r²SCAN", "program": "dft", "known_error": "On oxides and halides in our tests, it missed measured formation enthalpies by 0.07 eV per atom and volumes by 1% on average. Its competing phases and elements may have used any of our builds. Put on one zero, their energies agreed within 0.13 meV per atom in nine of ten, but about one magnetic run in fifty ended in another state."}, "notes": ["A learned potential took the relaxation's first steps, and DFT finished it. No distortion of lower symmetry was looked for, except any that an order of spins or orbitals brings, so the crystal may be unstable against one.", "The hull is built from a list of measured and predicted phases of these elements, in the same method. Most of those were relaxed by a learned potential and then loosely by DFT, which in a few left the potential's cell as it was.", "A label such as Mg1 counts that element's sites, in the structure's order.", "Our list of phases has no other structure of this formula, so none was compared.", "The gap in r²SCAN is typically 20 to 30% too narrow, by our tests."], "structure": {"cell": {"a": 9.849, "b": 18.033, "c": 5.28, "beta": 104.69}, "sites": [["Ca", "4g", 0, 0.2779, 0], ["Mg", "2c", 0, 0, 0.5], ["Mg", "4g", 0, 0.0878, 0], ["Mg", "4h", 0, 0.1764, 0.5], ["H", "4i", 0.2108, 0, 0.2658], ["Si", "8j", 0.212, 0.3285, 0.6962], ["Si", "8j", 0.2203, 0.4158, 0.2039], ["O", "4i", 0.1101, 0, 0.2154], ["O", "4i", 0.3368, 0, 0.7901], ["O", "8j", 0.1114, 0.0861, 0.7175], ["O", "8j", 0.1184, 0.1715, 0.2239], ["O", "8j", 0.1345, 0.2517, 0.7083], ["O", "8j", 0.154, 0.3653, 0.4004], ["O", "8j", 0.1566, 0.3815, 0.9109]], "relaxed_in": "r²SCAN", "before_relaxation": {"source": "a measured one from the Crystallography Open Database", "space_group": "C2/m", "cell": {"a": 9.836, "b": 18.045, "c": 5.275, "beta": 104.75}, "sites": [["Ca", "4g", 0, 0.278, 0], ["Mg", "2c", 0, 0, 0.5], ["Mg", "4g", 0, 0.0878, 0], ["Mg", "4h", 0, 0.1765, 0.5], ["H", "4i", 0.196, 0, 0.264], ["Si", "8j", 0.2116, 0.3289, 0.6953], ["Si", "8j", 0.2194, 0.4161, 0.2028], ["O", "4i", 0.1085, 0, 0.2155], ["O", "4i", 0.3377, 0, 0.7928], ["O", "8j", 0.1119, 0.0857, 0.718], ["O", "8j", 0.1187, 0.1709, 0.2244], ["O", "8j", 0.1351, 0.2519, 0.7069], ["O", "8j", 0.1534, 0.3656, 0.3995], ["O", "8j", 0.156, 0.3812, 0.9109]]}}, "values": {"formation_energy_eV_per_atom": -2.995, "energy_above_hull_meV_per_atom": 0, "cohesive_energy_eV_per_atom": 5.99, "band_gap_eV": 5.79, "gap_is_direct": true, "least_direct_gap_eV": 5.79, "density_g_per_cm3": 2.97, "volume_Å3_per_atom": 11.06, "magnetic_order": "none", "dimensions_of_bonding": 3, "is_polar": false, "nearest_neighbours_Å": {"H–O": 0.96, "Si–O": 1.59, "Mg–O": 2.02, "Ca–O": 2.32}, "neighbours": {"Ca": "8 O at 2.32 to 2.76 Å", "Mg1, Mg2 and Mg3": "6 O at 2.02 to 2.13 Å [MgO₆ octahedron, angles 80 to 97°]", "H": "1 O at 0.96 Å, facing 1 O at 2.73 Å (O–H···O 117°, beyond van der Waals contact)", "Si1 and Si2": "4 O at 1.59 to 1.68 Å [SiO₄ tetrahedron, angles 103 to 118°]", "O1": "1 H at 0.96 Å and 3 Mg (1 at 2.06 and 2 at 2.09 Å)", "O2": "2 Si at 1.62 Å (139° apart)", "O3": "1 Si at 1.60 Å and 3 Mg (1 at 2.06, 1 at 2.07 and 1 at 2.13 Å)", "O4": "1 Si at 1.62 Å, 2 Mg at 2.08 and 2.09 Å and 1 Ca at 2.40 Å", "O5": "1 Si at 1.59 Å, 1 Mg at 2.02 Å and 1 Ca at 2.32 Å", "O6 and O7": "2 Si at 1.64 to 1.68 Å (136 to 138° apart) and 1 Ca at 2.54 to 2.76 Å"}, "shortest_distances_of_other_pairs_Å": {"Si–Si": 3.04, "Ca–Si": 3.08, "Mg–Mg": 3.08, "Mg–Si": 3.19, "Ca–Mg": 3.21}, "lowest_mixture_of_other_formulas": [{"formula": "Mg3Si4O10(OH)2", "space_group": "P-1", "share_of_atoms": 0.512, "formation_energy_eV_per_atom": -2.801, "structure_is_from": "the Materials Project"}, {"formula": "CaMgSi2O6", "space_group": "C2/c", "share_of_atoms": 0.488, "formation_energy_eV_per_atom": -3.194, "structure_is_from": "the Materials Project"}], "energy_above_that_mixture_meV_per_atom": -3}, "measured": ["Measured at an unlisted temperature: a = 9.836 Å, b = 18.045 Å, c = 5.275 Å and β = 104.75° (Merli et al., American Mineralogist 85, 532, 2000; COD 9002334). The relaxed volume is 0.2% larger. In the measured cell, the relaxed fractional coordinates put every atom but H within 0.02 Å of its measured place, and every H within 0.15 Å. A measured place of H is often rough, above all where it was found with X-rays, which hardly see H and put it too near the atom that it is bonded to.", "Measured: density 3 g/cm³ (tremolite, specific gravity of mineral).", "Measured: density 2.9 g/cm³ (tremolite, specific gravity of mineral).", "Measured: density 3.01 g/cm³ (tremolite, natural gem material, Lelatema, Tanzania).", "Measured: formation enthalpy -12355 kJ/mol (tremolite, 298.15 K).", "Measured: formation enthalpy -12302 kJ/mol (tremolite, 298 K, mostly phase equilibria).", "Measured: formation enthalpy -3.1245 eV/atom (298 K).", "Measured: volume 11.04 Å³/atom (diffraction).", "Measured: volume 11.03 Å³/atom (diffraction)."], "notes_on_the_results": {"notes": ["Through its 8 O, Ca shares edges with 3 Mg and 4 Si, and corners with 4 Si. Through its 6 O, Mg1 shares edges with 6 Mg, and corners with 4 Si. Through its 6 O, Mg2 shares edges with 1 Ca and 5 Mg, and corners with 4 Si. Through its 6 O, Mg3 shares edges with 2 Ca and 3 Mg, and corners with 6 Si. Through its 4 O, Si1 shares an edge with 1 Ca, and corners with 2 Ca, 3 Mg and 2 Si (Si–O–Si 136 to 138°). Through its 4 O, Si2 shares an edge with 1 Ca, and corners with 3 Mg and 3 Si (Si–O–Si 136 to 139°).", "The formation energy is relative to fcc Ca, hcp Mg, H₂ molecules, diamond Si and O₂ molecules.", "The relaxed crystal is itself among the listed phases, one from the Materials Project, and the Materials Project or the COD lists a sample in its space group.", "No moments survive from a start with parallel spins.", "The band gap is direct, at Γ. The valence bands are as high at the zone-boundary point k = (0, 1, 0), to within 0.01 eV. Here k is in the reciprocal axes of the conventional cell."]}, "run_times": {"relaxation_and_ground_state": ["The learned potential PET-MAD, first guess at the structure, which DFT may not use (41 atoms): 13 s on 4 vCPUs (AMD EPYC).", "r²SCAN single point, 2 runs (41 atoms): 13 s (24 k-points, spin-polarised) and 18 s (105 k-points) on 16 vCPUs (Intel Xeon).", "r²SCAN relaxation (41 atoms, 24 k-points, 5 steps): 13 s on 16 vCPUs (Intel Xeon).", "r²SCAN single point with band energies, 2 runs (41 atoms, 24 k-points): 9 s (bands at 19 k-points) and 16 s (bands at 81 k-points) on 16 vCPUs (AMD EPYC).", "Together these used 19 vCPU-minutes."]}}